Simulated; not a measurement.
{"formula": "Ag2RuF6", "space_group": "C2/m", "property": "altermagnetism and spin splitting", "method": {"name": "r²SCAN", "program": "dft", "known_error": "Its classing of a given order agreed with a second analysis for all 137 antiferromagnets in our tests, so it is as sure as the calculated order and structure."}, "notes": ["These values belong to the calculated collinear order, which may well not be the real one, and another order would have others.", "The remaining notes are on the crystal's structure and ground state.", "r²SCAN can choose the wrong magnetic order, or give one to a crystal that really has none."], "caution": "The crystal's structure or ground state is in some doubt; see the notes after the results.", "values": {"is_altermagnet": false, "largest_spin_moment_within_a_sphere_μB": 1.16}, "structure": {"cell": {"a": 5.8, "b": 9.318, "c": 4.917, "beta": 94.96}, "sites": [["Ag", "4g", 0, 0.3472, 0], ["Ru", "2c", 0, 0, 0.5], ["F", "4i", 0.2637, 0, 0.2989], ["F", "8j", 0.1436, 0.1479, 0.7407]], "relaxed_in": "r²SCAN", "starting_structure": "a calculated one, made by putting other elements into a structure from the Materials Project or the Crystallography Open Database and relaxing it with the learned potential PET-OMat"}, "ground_state": {"method": "r²SCAN", "program": "dft", "energy_above_hull_meV_per_atom": 0, "magnetic_order": "antiferromagnetic", "kind_of_order_is_decided_in_this_method": false}, "notes_on_the_results": {"notes": ["In the calculated order, spins are parallel out to 4.92 Å, and opposed in half of the Ru–Ru pairs at 5.49 Å and in all at 5.80 Å. The real crystal's pattern can be another.", "It isn't an altermagnet, since a translation takes one spin's atoms to the other's, which makes the two spins' bands the same at every k-point. None of the orders that were searched is one.", "The remaining notes are on the crystal's structure and ground state.", "The magnetic order is undecided, since the lowest states are too close to rank with confidence.", "The gap depends on the order: in r²SCAN and on the same k-points, another state, with a net moment of 2.0 μB per formula unit, has a gap that is 0.12 eV narrower.", "Without a U, the gap in r²SCAN of a compound with moments on an open d shell can be several times too narrow.", "The ground state leaves out spin–orbit coupling, which is strong on Ru, and can change or remove the moments, and with them the order and any gap."]}}